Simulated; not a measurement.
{"formula": "Na2CeThTe4", "space_group": "P2/m", "property": "electric field gradients and quadrupole couplings", "method": {"name": "r²SCAN+rVV10", "program": "dft", "known_error": "In our tests on 74 crystals, none a known magnet or with a U, 83 quadrupole couplings lay typically 10% from the measured ones, but small ones can be far off, and in four salts with nearly degenerate d orbitals Fe's Mössbauer splittings were mostly 1.6 to 3 times too large."}, "notes": ["The gradients are for atoms at rest. Vzz is the tensor's principal value of largest size. A coupling is the size of eQVzz/h, for the isotope's tabulated quadrupole moment Q (Stone, IAEA, INDC(NDS)-0833, 2021). A site's number counts its element's sites in the structure's order.", "Spin–orbit coupling is left out, which can move the gradients at and beside Ce, Th and Te. In our tests it moved some heavy elements' by next to nothing, and Bi's in Bi₂Se₃ by over half.", "We haven't compared a gradient at Th with measurement, so the known error doesn't cover it.", "The gradients are those of the magnetic state, whose order, uneven filling of the orbitals or slight distortion can give a site a gradient or an asymmetry that the structure's symmetry forbids. Where it makes a site's atoms differ, the largest is given. An NQR line leaves out the hyperfine field of that order, which would split it.", "The remaining notes are on the crystal's structure and ground state.", "r²SCAN leaves the 4f electron of trivalent Ce at the Fermi level, which can make an insulator a metal. A partly filled 4f shell has several states in r²SCAN, and a calculation can end in one that is up to 0.1 eV per atom above the lowest.", "r²SCAN+rVV10 can give a metal moments that are too large, or that the real one lacks, and can choose the wrong order."], "caution": "Some of these results are doubtful; see the notes after them.", "values": {"sites": {"Na1": {"Vzz_1e21_V_per_m2": 0.03}, "Na2": {"Vzz_1e21_V_per_m2": 0.05, "asymmetry": 0.69, "Vzz_axis": "at 13° to its shortest bond (to Te)", "isotope": "23Na", "quadrupole_coupling_size_MHz": 0.137, "highest_NQR_line_MHz": 0.074}, "Ce": {"Vzz_1e21_V_per_m2": null}, "Th": {"Vzz_1e21_V_per_m2": -2.27, "asymmetry": 0.35, "isotope": "229Th", "quadrupole_coupling_size_MHz": 171, "highest_NQR_line_MHz": 50.0}, "Te1": {"Vzz_1e21_V_per_m2": 1.24, "asymmetry": 0.86}, "Te2": {"Vzz_1e21_V_per_m2": -1.46, "asymmetry": 0.03}}}, "structure": {"cell": {"a": 7.804, "b": 4.464, "c": 7.927, "beta": 108.81}, "sites": [["Na", "1a", 0, 0, 0], ["Na", "1e", 0.5, 0.5, 0], ["Ce", "1f", 0, 0.5, 0.5], ["Th", "1g", 0.5, 0, 0.5], ["Te", "2m", 0.2543, 0, 0.7476], ["Te", "2n", 0.2543, 0.5, 0.2524]], "relaxed_in": "r²SCAN+rVV10", "starting_structure": "a calculated one from the Alexandria database"}, "ground_state": {"method": "r²SCAN+rVV10", "program": "dft", "energy_above_hull_meV_per_atom": 26, "magnetic_order": "ferromagnetic", "kind_of_order_is_decided_in_this_method": false}, "notes_on_the_results": {"notes": ["In 10²¹ V/m², Vzz comes out as +0.64 (asymmetry 0.81) at Ce. That isn't given as a value, since the f shell may be partly filled, and this calculation can't be relied on for which of its orbitals are filled.", "At Th, Te1 and Te2, a coarser mesh of k-points may change the gradient by up to a quarter, or by 0.04 × 10²¹ V/m² where it is small.", "At Na1 the asymmetry comes out as 0.76, with Vzz along b, and 23Na's coupling and highest NQR line as 0.068 and 0.037 MHz. Only Vzz is given as a value, and it shows only that the gradient is near zero, since in a metal so small a one may be mostly the k-mesh's noise.", "Where the asymmetry is near 1, Vzz's sign and axis say little.", "The remaining notes are on the crystal's structure and ground state.", "The magnetic order is undecided, since the states that were compared may fill their orbitals differently."]}, "run_times": {"this_property": ["r²SCAN+rVV10 single point with electric field gradients, 3 runs (8 atoms, spin-polarised): from 2.4 min (686 k-points) to 7.2 min (1,458 k-points) on 16 vCPUs, summing to 17 min."]}}